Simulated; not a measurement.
{"formula": "MnZr(AsO4)2", "space_group": "I-4m2", "property": "lattice thermal conductivity", "of": {"temperature_K": 600}, "method": {"name": "the phonons' Boltzmann equation with three-phonon, four-phonon and isotope scattering but none by spins, and wave-like tunnelling between branches, on forces from r²SCAN+U", "program": "The DFT code, phono3py 4.13 and FourPhonon 1.3, with our own scripts for the force constants", "known_error": "In our test of r²SCAN near 300 K on 44 crystals that are bonded in three dimensions, it lay typically 13% above single crystals' measured values and 50% above polycrystals', and one in ten was off by a factor of 2. None of those was a metal or a magnet, or held hydrogen."}, "notes": ["The crystal is taken as perfectly ordered, and any mixing of its elements on one kind of site, as in a solid solution, would usually lower the conductivity, and greatly if their masses differ widely.", "The conductivity is a mean over directions, for the perfect lattice as it is at 0 K, whether or not that survives to this temperature.", "The force constants were fitted to the forces in 58 randomly displaced supercells, with Born charges found by perturbation theory with PBEsol+U, on the crystal as relaxed in that, with a U of 3.9 eV on Mn.", "The strongest bonds set the cubic forces' share, which says little of a loosely held atom.", "The carriers' medians are weighted by the heat that each mode carries, and that of the free path needn't be the product of the other two. These medians follow whichever modes still carry the heat, so more scattering can raise them.", "Branches are counted from the lowest at each wavevector.", "The phonons' mesh has 686 wavevectors, and a listed mode's share of the heat is that of all its equivalent wavevectors together. The modes nearest Γ also stand for the longer waves that the mesh misses, so their shares, and those of the lowest frequencies, depend on the mesh.", "Tunnelling between branches is in the conductivity, and is left out of the shares of the heat and of the medians.", "An element's sites are numbered in the order in which the structure lists them.", "The heat capacity and the diffusivity too are the vibrations' alone.", "Wavevectors q are in the reciprocal axes of the conventional cell.", "The remaining notes are on the crystal's structure and ground state.", "In our tests on oxides of divalent Mn or Ni, the gap in r²SCAN with a U was mostly too narrow, by up to 1.8 eV.", "r²SCAN+U can choose the wrong magnetic order, or give one to a crystal that really has none."], "values": {"conductivity_W_per_m_K": 3.6, "conductivity_by_axis_W_per_m_K": {"a": 3.3, "b": 3.3, "c": 4.1}, "isotopically_pure_conductivity_W_per_m_K": 3.6, "conductivity_in_100_nm_grains_W_per_m_K": 3.0, "conductivity_by_axis_within_one_100_nm_grain_W_per_m_K": {"a": 2.8, "b": 2.8, "c": 3.5}, "frequency_below_which_heat_is_carried_in_100_nm_grains_cm-1": {"50%": 90, "90%": 265}, "percent_of_heat_by_the_lowest_three_branches_in_100_nm_grains": 65, "lattice_thermal_diffusivity_mm2_per_s": 1.1, "isochoric_heat_capacity_MJ_per_m3_K": 3.18, "heat_carriers": {"median_free_path_nm": 11, "median_speed_km_per_s": 3.3, "median_lifetime_ps": 2.8, "percent_of_heat_capacity_that_carries_half_the_heat": 1.1}, "frequency_below_which_heat_is_carried_cm-1": {"50%": 81, "90%": 225}, "percent_of_heat_by_frequency_cm-1": {"0 to 50": 21, "50 to 100": 42, "100 to 150": 17, "150 to 200": 9, "200 to 250": 3, "250 to 300": 3, "300 to 350": 2, "over 350": 4}, "percent_of_heat_by_branch": {"1": 30, "2": 21, "3": 18, "4": 4, "5": 3, "6": 5, "7 to 36": 19}, "modes_that_carry_the_most_heat": [{"branch": 1, "at": "q = (1/7, 0, 0)", "equivalent_wavevectors": 4, "frequency_cm-1": 18, "speed_km_per_s": 2.5, "lifetime_ps": 64, "percent_of_heat": 4.1}, {"branch": 3, "at": "q = (1/7, 0, 1/7)", "equivalent_wavevectors": 8, "frequency_cm-1": 79, "speed_km_per_s": 7.4, "lifetime_ps": 3.6, "percent_of_heat": 3.8}, {"branch": 2, "at": "q = (1/7, 0, 0)", "equivalent_wavevectors": 4, "frequency_cm-1": 27, "speed_km_per_s": 3.8, "lifetime_ps": 24, "percent_of_heat": 3.5}, {"branch": 1, "at": "q = (1/7, 0, 1/7)", "equivalent_wavevectors": 8, "frequency_cm-1": 34, "speed_km_per_s": 3.4, "lifetime_ps": 14, "percent_of_heat": 3.0}, {"branch": 3, "at": "q = (0, 0, 1/7)", "equivalent_wavevectors": 2, "frequency_cm-1": 66, "speed_km_per_s": 8.3, "lifetime_ps": 7.2, "percent_of_heat": 2.9}, {"branch": 3, "at": "q = (1/7, 0, 0)", "equivalent_wavevectors": 4, "frequency_cm-1": 50, "speed_km_per_s": 7.0, "lifetime_ps": 5.8, "percent_of_heat": 2.8}, {"branch": 3, "at": "q = (1/7, 1/7, 1/7)", "equivalent_wavevectors": 8, "frequency_cm-1": 88, "speed_km_per_s": 6.9, "lifetime_ps": 2.9, "percent_of_heat": 2.2}, {"branch": 2, "at": "q = (1/7, 0, 1/7)", "equivalent_wavevectors": 8, "frequency_cm-1": 45, "speed_km_per_s": 4.2, "lifetime_ps": 5.8, "percent_of_heat": 1.9}], "heat_capacity_weighted_anharmonic_linewidth_percent_of_frequency": 3.7, "cubic_forces_at_classical_thermal_displacements_percent_of_harmonic": 21, "four_phonon_percent_of_heat_carrying_phonons_scattering": 14, "tunnelling_percent_of_conductivity": 18}, "structure": {"cell": {"a": 6.79, "c": 6.148}, "sites": [["Mn", "2a", 0, 0, 0], ["Zr", "2c", 0, 0.5, 0.25], ["As", "2b", 0, 0, 0.5], ["As", "2d", 0, 0.5, 0.75], ["O", "8i", 0.191, 0, 0.6742], ["O", "8i", 0.3173, 0, 0.0628]], "relaxed_in": "r²SCAN+U (U = 1.7 eV on Mn)", "starting_structure": "a calculated one from the Alexandria database"}, "ground_state": {"method": "r²SCAN+U", "program": "dft", "energy_above_hull_meV_per_atom": 0, "magnetic_order": "antiferromagnetic"}, "notes_on_the_results": {"notes": ["The forces are those of the antiferromagnetic state that was calculated, at 0 K. Its spins then have less symmetry than the crystal, so the fit averages the force constants over their domains, and misses the harmonic forces by 0.8%. Heat that the spins carry is left out, and so is their scattering of phonons. That scattering would lower the lattice's part, above all where the spins are disordered. In our test at 300 K, MnF₂, MnO and MnTe, and NiO and Fe₂O₃ with a U, came out at 0.7 to 1.4 times their measured conductivities, but Cr₂O₃ at 3.4 times.", "The conductivity would be 16% higher without four-phonon scattering, and 1% higher in the relaxation-time approximation.", "Our own correction for the longest sound waves, which phono3py's mesh samples poorly, gives 11% of the conductivity.", "The grains' walls are taken to scatter every phonon. The conductivity in grains includes 0.63 W/(m K) of tunnelling, which was calculated again with the walls' scattering added to the modes' widths. The values by axis within one grain include tunnelling.", "Tunnelling isn't calculated again for the mean values without four-phonon scattering and with one isotope of each element, but is held at 0.63 W/(m K).", "By the fitted force constants, the lowest optical mode at Γ is 90 cm⁻¹, moving the atoms mostly perpendicular to c, with 100% of its kinetic energy on O (55% on O1 and 45% on O2); and the lowest mode of the waves that double the cell, at the zone-boundary point q = (0, 0, 1), is 82 cm⁻¹, moving the atoms mostly perpendicular to c, with 35% of its kinetic energy on As (21% on As2 and 14% on As1), 24% on Zr, 22% on O (14% on O2) and 20% on Mn. A mode can be low because its atoms are heavy, so these shares needn't show which atom is held most loosely.", "A separate calculation of its harmonic spectrum, by frozen waves, found no imaginary mode at its own wavevectors."]}, "run_times": {"this_property": ["Drawing of randomly displaced supercells: 3 s on 4 vCPUs (AMD EPYC).", "r²SCAN+U single point, 62 runs (spin-polarised): from 10 s (72 atoms, 4 k-points) to 60 s (120 atoms, 6 k-points) on 16 vCPUs, summing to 32 min.", "PBEsol+U single point (24 atoms, 32 k-points, spin-polarised): 21 s on 4 vCPUs (AMD EPYC).", "PBEsol+U single point (24 atoms, 144 k-points, spin-polarised): 18 s on 16 vCPUs (AMD EPYC).", "PBEsol+U relaxation (24 atoms, 32 k-points, spin-polarised, 6 steps): 16 s on 16 vCPUs (AMD EPYC).", "PBEsol+U single point with band energies, 2 runs (24 atoms, 144 k-points, spin-polarised): 19 s (bands at 15 k-points) and 37 s (bands at 57 k-points) on 16 vCPUs (AMD EPYC).", "PBEsol+U DFPT permittivity and Born charges with their ground state (24 atoms, 48 k-points, further k-points of its own for the field's response, spin-polarised): 57 s on 16 vCPUs (AMD EPYC).", "phono3py and FourPhonon, phonon Boltzmann transport with three-phonon scattering and randomly sampled four-phonon processes, after a fit of force constants to given forces (12 atoms, 686 three-phonon q-points): 3.6 min on 16 vCPUs (AMD EPYC).", "Together these used 10 vCPU-hours."]}}